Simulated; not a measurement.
{"material": "amorphous Y₀.₆Er₀.₄O₁.₅ on SiGe", "family": "amorphous insulators on silicon, germanium and other cubic channels", "design": {"channel": "SiGe", "host": "Y", "guest": "Er", "share": 0.4, "nitrogen": 0}, "what": "one periodic stack of amorphous Y₀.₆Er₀.₄O₁.₅ and SiGe(001), with two interfaces", "formula": "Er18Y28Ge44O85Si44", "method": "A stack is periodic, with two abrupt interfaces on SiGe(001), and has no native oxide, interlayer, hydrogen or fixed charge. The insulator has just enough extra anions to take the electrons of the faces' cut bonds. The channel is an unstrained, ordered cell of eight atoms, and not a random alloy. The insulator was melted and quenched between the faces by the learned potential PET-MAD, with every mass set to 25 u, under restraints that keep the channel whole, its back bonds free of anions, the anions apart and the film unpolarised. Then r²SCAN relaxed it for up to about eight steps at one k-point, with the channel's inner planes held, and lined up the two sides by the potentials at their atoms. The insulator's edges are medians over 6 cells of the glass alone, which PET-MAD quenched and r²SCAN relaxed. They are from PBE0 with 1/ε∞ of exact exchange, in one snapshot of PET-MAD's zero-point and 300 K vibrations. The channel's edges are HSE06's at r²SCAN's lattice, with the valence edge raised as spin–orbit coupling raises r²SCAN's. The code is our DFT code, but for the channel's lattice and spin–orbit shift and the glass's ε∞, which are VASP's.", "check_against_measurements": {"summary": "This method failed its check, against internal photoemission from one group on 12 channels and photoemission from seven groups on silicon. Between channels, a change in the insulator's conduction edge over the channel's valence edge was 0.68 eV off (root mean square), where 0.5 was allowed and predicting no change gives 0.70. A change of insulator was 0.69 eV off for electrons, against 0.64, and 0.87 for holes, against 0.92. Without silica, both were about twice as far off as predicting no change. Against internal photoemission, the conduction edges of insulators other than silica lay 0.5 eV too low on silicon, on average, and 0.5 eV too high on germanium. Barriers for holes were 0.7 eV too high on average, and Al₂O₃'s and HfO₂'s on silicon 0.9 to 2.3 eV too high. Nine of the alloy channels weren't compared, SiGe among them. The channel's gap, which the barrier for electrons subtracts, is unchecked, as are the density, the permittivity and the bonds.", "properties": {}}, "known_limit": "Where our DFT code holds a lanthanide's 4f shell in the core, it uses pslibrary's PAW files with an added f projector. That projector was set by agreement with VASP, so a repeat in VASP isn't wholly independent.", "caveats": ["The potential feels no long-range field, and it sets where the ions near the interface end up, and so the interface's dipole. Melting eight pairs again in r²SCAN moved their mean barriers by up to 0.7 eV, and the standard errors leave that out.", "A stack has a gap if r²SCAN gives it over 0.3 eV at its one k-point. The others are averaged in, and the mean is unsound if they are the majority.", "The learned potential treated Er as Y. DFT has Er with its 4f shell in the core, so the edges leave out any 4f levels.", "By our own rule, a cell is partly crystallised if its cations' strongest Bragg peak is over half a perfect crystal's. Glassy ones have 0.15 to 0.4 of it, and some lie between.", "The hybrid's gaps of these glasses can miss those of real films by about 2 eV either way. Silica's is 9.9 eV against a measured 8.9 (Afanas'ev and Stesmans, 2000)."], "this_stack": {"electron_barrier_ev": 2.188, "hole_barrier_ev": 2.538, "r2scan_gap_at_one_k_point_ev": 1.025}, "mean_of_all_stacks": {"electron_barrier_ev": 1.859, "hole_barrier_ev": 2.867, "percent_with_a_gap": 100.0}, "partly_crystallised": false, "strongest_bragg_peak_of_the_cations": 0.253, "mean_atom_of_the_channel_faces": {"bonds_to_insulator_anions": 2.0, "bonds_to_insulator_cations": 0.0, "bonds_along_the_face": 0.0, "share_with_under_four_bonds": 0.0}, "largest_force_left_ev_angstrom": 0.137, "quench_ps": 13.8, "structure_from_learned_potential": {"lattice_angstrom": [[11.106, 0.0, 0.0], [0.0, 11.106, 0.0], [0.0, 0.0, 32.143]], "sites_fractional": [["Si", 0.9866, 0.9816, 0.4345], ["Ge", 0.2787, 0.2575, 0.4381], ["Si", 0.0197, 0.5303, 0.4373], ["Ge", 0.2341, 0.748, 0.4359], ["Si", 0.5458, 0.019, 0.4328], ["Ge", 0.7353, 0.2493, 0.4339], ["Si", 0.4821, 0.4771, 0.4359], ["Ge", 0.7775, 0.7749, 0.4256], ["Si", 0.1251, 0.3772, 0.3965], ["Ge", 0.3905, 0.1215, 0.3917], ["Si", 0.1202, 0.878, 0.3891], ["Ge", 0.3801, 0.6261, 0.3937], ["Si", 0.6158, 0.3778, 0.3889], ["Ge", 0.887, 0.1319, 0.3927], ["Si", 0.6318, 0.8836, 0.3853], ["Ge", 0.8897, 0.6245, 0.3873], ["Si", 0.0085, 0.2554, 0.3487], ["Ge", 0.2508, 0.0031, 0.3477], ["Si", 0.0072, 0.7526, 0.3442], ["Ge", 0.2474, 0.5024, 0.349], ["Si", 0.5032, 0.2491, 0.3455], ["Ge", 0.7568, 0.0112, 0.3452], ["Si", 0.5032, 0.7503, 0.3475], ["Ge", 0.7479, 0.5017, 0.3469], ["Si", 0.1223, 0.125, 0.3023], ["Ge", 0.3778, 0.375, 0.3023], ["Si", 0.1223, 0.625, 0.3023], ["Ge", 0.3778, 0.875, 0.3023], ["Si", 0.6223, 0.125, 0.3023], ["Ge", 0.8778, 0.375, 0.3023], ["Si", 0.6223, 0.625, 0.3023], ["Ge", 0.8778, 0.875, 0.3023], ["Si", 0.0027, 0.0, 0.2591], ["Ge", 0.2472, 0.25, 0.2591], ["Si", 0.0027, 0.5, 0.2591], ["Ge", 0.2472, 0.75, 0.2591], ["Si", 0.5027, 0.0, 0.2591], ["Ge", 0.7472, 0.25, 0.2591], ["Si", 0.5027, 0.5, 0.2591], ["Ge", 0.7472, 0.75, 0.2591], ["Si", 0.1223, 0.375, 0.216], ["Ge", 0.3778, 0.125, 0.216], ["Si", 0.1223, 0.875, 0.216], ["Ge", 0.3778, 0.625, 0.216], ["Si", 0.6223, 0.375, 0.216], ["Ge", 0.8778, 0.125, 0.216], ["Si", 0.6223, 0.875, 0.216], ["Ge", 0.8778, 0.625, 0.216], ["Si", 0.0027, 0.25, 0.1728], ["Ge", 0.2472, 0.0, 0.1728], ["Si", 0.0027, 0.75, 0.1728], ["Ge", 0.2472, 0.5, 0.1728], ["Si", 0.5027, 0.25, 0.1728], ["Ge", 0.7472, 0.0, 0.1728], ["Si", 0.5027, 0.75, 0.1728], ["Ge", 0.7472, 0.5, 0.1728], ["Si", 0.1223, 0.125, 0.1296], ["Ge", 0.3778, 0.375, 0.1296], ["Si", 0.1223, 0.625, 0.1296], ["Ge", 0.3778, 0.875, 0.1296], ["Si", 0.6223, 0.125, 0.1296], ["Ge", 0.8778, 0.375, 0.1296], ["Si", 0.6223, 0.625, 0.1296], ["Ge", 0.8778, 0.875, 0.1296], ["Si", 0.005, 0.0008, 0.0858], ["Ge", 0.2501, 0.2464, 0.0822], ["Si", 0.0065, 0.4969, 0.0888], ["Ge", 0.2503, 0.7476, 0.0891], ["Si", 0.4959, 0.007, 0.0849], ["Ge", 0.7498, 0.2507, 0.0832], ["Si", 0.5073, 0.4967, 0.0851], ["Ge", 0.7469, 0.7496, 0.0865], ["Si", 0.1245, 0.3833, 0.0425], ["Ge", 0.3802, 0.1271, 0.0331], ["Si", 0.1281, 0.8702, 0.0467], ["Ge", 0.3851, 0.6312, 0.0466], ["Si", 0.6244, 0.3795, 0.0374], ["Ge", 0.8953, 0.1319, 0.0398], ["Si", 0.6192, 0.8791, 0.0455], ["Ge", 0.8841, 0.6207, 0.0478], ["Si", 0.9943, 0.2849, 0.9956], ["Ge", 0.2665, 0.9539, 0.9956], ["Si", 0.0193, 0.7317, 0.0073], ["Ge", 0.2378, 0.5337, 0.0033], ["Si", 0.5254, 0.2449, 0.9892], ["Ge", 0.734, 0.0212, 0.0044], ["Si", 0.4939, 0.7603, 0.0021], ["Ge", 0.7843, 0.4905, 0.9979], ["O", 0.5072, 0.941, 0.4729], ["O", 0.1143, 0.1185, 0.7767], ["O", 0.5444, 0.6613, 0.7333], ["O", 0.1254, 0.6456, 0.9862], ["Er", 0.4846, 0.5281, 0.9143], ["O", 0.9419, 0.6594, 0.6406], ["O", 0.0578, 0.2684, 0.9502], ["O", 0.8033, 0.561, 0.9497], ["O", 0.9887, 0.1264, 0.5836], ["O", 0.0903, 0.5925, 0.8894], ["O", 0.5734, 0.1835, 0.8577], ["Y", 0.6553, 0.422, 0.6018], ["Y", 0.0434, 0.3253, 0.8006], ["O", 0.6581, 0.5978, 0.887], ["Er", 0.8366, 0.0513, 0.626], ["O", 0.2534, 0.8063, 0.486], ["Er", 0.493, 0.5804, 0.669], ["Y", 0.1678, 0.0765, 0.623], ["O", 0.0174, 0.4054, 0.7315], ["Er", 0.1706, 0.4244, 0.9068], ["O", 0.6947, 0.5939, 0.6422], ["Er", 0.7327, 0.2611, 0.8225], ["O", 0.5409, 0.4076, 0.5476], ["O", 0.0785, 0.6631, 0.7127], ["Er", 0.5186, 0.0353, 0.8021], ["O", 0.6901, 0.9293, 0.8066], ["O", 0.6148, 0.4186, 0.804], ["O", 0.2877, 0.5221, 0.5362], ["O", 0.6602, 0.6678, 0.5467], ["O", 0.501, 0.7884, 0.6589], ["O", 0.8143, 0.4846, 0.5641], ["O", 0.2059, 0.8263, 0.8667], ["O", 0.7283, 0.7214, 0.4738], ["O", 0.0695, 0.4807, 0.5715], ["O", 0.1992, 0.9755, 0.5625], ["O", 0.8862, 0.208, 0.7797], ["O", 0.3403, 0.5802, 0.7821], ["Y", 0.6041, 0.7393, 0.8421], ["Y", 0.3731, 0.2943, 0.663], ["Y", 0.2254, 0.6468, 0.8355], ["O", 0.4257, 0.6026, 0.6042], ["Y", 0.4772, 0.9742, 0.6852], ["O", 0.6264, 0.1359, 0.9804], ["O", 0.7761, 0.8635, 0.6233], ["Er", 0.7037, 0.7729, 0.679], ["O", 0.0177, 0.9878, 0.8746], ["O", 0.4164, 0.6772, 0.8807], ["O", 0.1939, 0.1954, 0.6843], ["O", 0.2906, 0.3017, 0.5994], ["Y", 0.973, 0.7046, 0.771], ["Y", 0.2392, 0.5084, 0.606], ["O", 0.7486, 0.4203, 0.7175], ["O", 0.6442, 0.8692, 0.8896], ["O", 0.8688, 0.3556, 0.9882], ["O", 0.4538, 0.8284, 0.5468], ["Y", 0.8997, 0.518, 0.6852], ["Y", 0.9429, 0.334, 0.5831], ["Y", 0.6336, 0.2616, 0.7078], ["Er", 0.8582, 0.5572, 0.871], ["Er", 0.3639, 0.8042, 0.6073], ["Er", 0.6298, 0.0643, 0.9104], ["Y", 0.4176, 0.3908, 0.7948], ["O", 0.9494, 0.5155, 0.4813], ["O", 0.7544, 0.9546, 0.9555], ["O", 0.2978, 0.9464, 0.6491], ["Er", 0.6642, 0.1724, 0.5318], ["O", 0.1274, 0.625, 0.4522], ["O", 0.5455, 0.3921, 0.6572], ["O", 0.6359, 0.1247, 0.452], ["O", 0.8249, 0.6733, 0.7253], ["Er", 0.1202, 0.9546, 0.8135], ["O", 0.0463, 0.0256, 0.477], ["O", 0.4885, 0.2985, 0.9443], ["O", 0.355, 0.4189, 0.8712], ["O", 0.8795, 0.887, 0.4464], ["O", 0.4722, 0.1346, 0.5377], ["Er", 0.0049, 0.964, 0.5389], ["Y", 0.8348, 0.9245, 0.8516], ["Y", 0.4658, 0.6051, 0.5373], ["O", 0.3029, 0.4912, 0.6757], ["O", 0.8191, 0.1353, 0.6905], ["Y", 0.9794, 0.1802, 0.892], ["O", 0.8956, 0.3593, 0.8566], ["Y", 0.7443, 0.7537, 0.9389], ["O", 0.7989, 0.112, 0.8754], ["O", 0.9435, 0.7929, 0.9704], ["O", 0.3924, 0.9828, 0.747], ["O", 0.1958, 0.7045, 0.6106], ["Y", 0.7921, 0.0267, 0.7525], ["O", 0.7472, 0.2418, 0.59], ["O", 0.7484, 0.3134, 0.4847], ["O", 0.4492, 0.8428, 0.8176], ["O", 0.4393, 0.3039, 0.733], ["O", 0.6456, 0.1537, 0.7679], ["O", 0.9498, 0.3483, 0.6491], ["Y", 0.3657, 0.8592, 0.9036], ["O", 0.2023, 0.9265, 0.9462], ["Y", 0.0609, 0.8069, 0.9123], ["O", 0.1378, 0.2669, 0.8659], ["Y", 0.0776, 0.7806, 0.6569], ["O", 0.9416, 0.8976, 0.792], ["Er", 0.382, 0.7751, 0.7612], ["O", 0.3962, 0.8517, 0.9796], ["O", 0.6618, 0.9364, 0.7116], ["Y", 0.7443, 0.5248, 0.5012], ["Y", 0.641, 0.8516, 0.5197], ["O", 0.9737, 0.7664, 0.5475], ["O", 0.4312, 0.0383, 0.9033], ["O", 0.5603, 0.6831, 0.9662], ["O", 0.8801, 0.759, 0.8879], ["Er", 0.9922, 0.2323, 0.703], ["Er", 0.3855, 0.2144, 0.8777], ["O", 0.5511, 0.542, 0.4737], ["Y", 0.2813, 0.1668, 0.7496], ["O", 0.7939, 0.6447, 0.8132], ["Er", 0.8249, 0.688, 0.5894], ["O", 0.2683, 0.1891, 0.4876], ["O", 0.5104, 0.1512, 0.667], ["Y", 0.3691, 0.3063, 0.5358], ["O", 0.2265, 0.3499, 0.7742], ["O", 0.3893, 0.3749, 0.4557], ["O", 0.187, 0.7866, 0.7839], ["O", 0.7592, 0.9996, 0.5402], ["O", 0.0175, 0.9746, 0.6503], ["O", 0.3738, 0.1767, 0.8124], ["Er", 0.1903, 0.5098, 0.7355], ["O", 0.0715, 0.5534, 0.8016], ["Y", 0.0987, 0.6208, 0.5268], ["Y", 0.3402, 0.9833, 0.5143], ["Y", 0.6921, 0.5549, 0.7609], ["O", 0.3, 0.492, 0.9548]]}, "structure_after_r2scan": {"lattice_angstrom": [[11.106, 0.0, 0.0], [0.0, 11.106, 0.0], [0.0, 0.0, 32.143]], "sites_fractional": [["Si", 0.9794, 0.9775, 0.4338], ["Ge", 0.2727, 0.256, 0.4349], ["Si", 0.0121, 0.5277, 0.4368], ["Ge", 0.2238, 0.7412, 0.4353], ["Si", 0.5369, 0.0132, 0.431], ["Ge", 0.7267, 0.2431, 0.4337], ["Si", 0.4765, 0.4732, 0.4333], ["Ge", 0.7712, 0.7711, 0.4247], ["Si", 0.1197, 0.3752, 0.3962], ["Ge", 0.3854, 0.1198, 0.3903], ["Si", 0.1153, 0.8744, 0.389], ["Ge", 0.3748, 0.6259, 0.3934], ["Si", 0.6135, 0.3737, 0.3882], ["Ge", 0.8824, 0.1314, 0.3933], ["Si", 0.6278, 0.8794, 0.3846], ["Ge", 0.8859, 0.6235, 0.3866], ["Si", 0.0049, 0.2535, 0.3482], ["Ge", 0.2473, 0.9989, 0.347], ["Si", 0.004, 0.7508, 0.3436], ["Ge", 0.2445, 0.5, 0.3486], ["Si", 0.5007, 0.2466, 0.3446], ["Ge", 0.7543, 0.0086, 0.3452], ["Si", 0.4999, 0.7481, 0.3467], ["Ge", 0.746, 0.4988, 0.3463], ["Si", 0.1223, 0.125, 0.3023], ["Ge", 0.3778, 0.375, 0.3023], ["Si", 0.1223, 0.625, 0.3023], ["Ge", 0.3778, 0.875, 0.3023], ["Si", 0.6223, 0.125, 0.3023], ["Ge", 0.8778, 0.375, 0.3023], ["Si", 0.6223, 0.625, 0.3023], ["Ge", 0.8778, 0.875, 0.3023], ["Si", 0.0027, 0.0, 0.2591], ["Ge", 0.2472, 0.25, 0.2591], ["Si", 0.0027, 0.5, 0.2591], ["Ge", 0.2472, 0.75, 0.2591], ["Si", 0.5027, 0.0, 0.2591], ["Ge", 0.7472, 0.25, 0.2591], ["Si", 0.5027, 0.5, 0.2591], ["Ge", 0.7472, 0.75, 0.2591], ["Si", 0.1223, 0.375, 0.216], ["Ge", 0.3778, 0.125, 0.216], ["Si", 0.1223, 0.875, 0.216], ["Ge", 0.3778, 0.625, 0.216], ["Si", 0.6223, 0.375, 0.216], ["Ge", 0.8778, 0.125, 0.216], ["Si", 0.6223, 0.875, 0.216], ["Ge", 0.8778, 0.625, 0.216], ["Si", 0.0027, 0.25, 0.1728], ["Ge", 0.2472, 0.0, 0.1728], ["Si", 0.0027, 0.75, 0.1728], ["Ge", 0.2472, 0.5, 0.1728], ["Si", 0.5027, 0.25, 0.1728], ["Ge", 0.7472, 0.0, 0.1728], ["Si", 0.5027, 0.75, 0.1728], ["Ge", 0.7472, 0.5, 0.1728], ["Si", 0.1223, 0.125, 0.1296], ["Ge", 0.3778, 0.375, 0.1296], ["Si", 0.1223, 0.625, 0.1296], ["Ge", 0.3778, 0.875, 0.1296], ["Si", 0.6223, 0.125, 0.1296], ["Ge", 0.8778, 0.375, 0.1296], ["Si", 0.6223, 0.625, 0.1296], ["Ge", 0.8778, 0.875, 0.1296], ["Si", 0.002, 0.0018, 0.0858], ["Ge", 0.2499, 0.2468, 0.0824], ["Si", 0.0032, 0.4988, 0.0885], ["Ge", 0.2487, 0.7488, 0.0884], ["Si", 0.4943, 0.0061, 0.0847], ["Ge", 0.7477, 0.2512, 0.0835], ["Si", 0.5059, 0.4962, 0.0844], ["Ge", 0.7456, 0.7506, 0.0861], ["Si", 0.1199, 0.3806, 0.043], ["Ge", 0.3773, 0.1256, 0.0322], ["Si", 0.1215, 0.8695, 0.0458], ["Ge", 0.3799, 0.6279, 0.045], ["Si", 0.6218, 0.3738, 0.0362], ["Ge", 0.8867, 0.1295, 0.0395], ["Si", 0.6142, 0.8771, 0.0443], ["Ge", 0.8785, 0.619, 0.0461], ["Si", 0.9918, 0.2771, 0.9969], ["Ge", 0.2569, 0.957, 0.995], ["Si", 0.015, 0.7305, 0.006], ["Ge", 0.2288, 0.5299, 0.0023], ["Si", 0.5226, 0.238, 0.9876], ["Ge", 0.7258, 0.02, 0.0027], ["Si", 0.4861, 0.7601, 0.0009], ["Ge", 0.7806, 0.4825, 0.9967], ["O", 0.4946, 0.9342, 0.4705], ["O", 0.1183, 0.1043, 0.793], ["O", 0.5378, 0.6404, 0.7266], ["O", 0.1207, 0.6461, 0.9835], ["Er", 0.4585, 0.5077, 0.915], ["O", 0.9353, 0.6428, 0.6335], ["O", 0.0612, 0.2393, 0.9545], ["O", 0.7834, 0.5534, 0.9482], ["O", 0.9697, 0.1217, 0.5792], ["O", 0.1013, 0.5674, 0.8863], ["O", 0.599, 0.2029, 0.8657], ["Y", 0.6417, 0.4093, 0.5993], ["Y", 0.0242, 0.3, 0.8019], ["O", 0.6229, 0.5523, 0.8837], ["Er", 0.8145, 0.036, 0.6195], ["O", 0.2461, 0.8011, 0.4847], ["Er", 0.4758, 0.5636, 0.6655], ["Y", 0.1443, 0.0682, 0.6191], ["O", 0.0008, 0.4122, 0.7213], ["Er", 0.1633, 0.3977, 0.9058], ["O", 0.6783, 0.5878, 0.6416], ["Er", 0.7142, 0.2529, 0.8141], ["O", 0.5251, 0.3972, 0.5461], ["O", 0.0951, 0.671, 0.705], ["Er", 0.5155, 0.0088, 0.7847], ["O", 0.6946, 0.9706, 0.8071], ["O", 0.5964, 0.4016, 0.7963], ["O", 0.2799, 0.4967, 0.5346], ["O", 0.6432, 0.6617, 0.5454], ["O", 0.4726, 0.7733, 0.6587], ["O", 0.7973, 0.4822, 0.5633], ["O", 0.2036, 0.8067, 0.8664], ["O", 0.7174, 0.7173, 0.4723], ["O", 0.0558, 0.4678, 0.568], ["O", 0.1793, 0.9748, 0.5583], ["O", 0.8885, 0.1923, 0.7651], ["O", 0.3328, 0.5646, 0.7775], ["Y", 0.573, 0.7119, 0.846], ["Y", 0.3483, 0.2805, 0.6618], ["Y", 0.2205, 0.629, 0.8321], ["O", 0.4094, 0.5928, 0.6021], ["Y", 0.4391, 0.9609, 0.6802], ["O", 0.6235, 0.1316, 0.9754], ["O", 0.7444, 0.8519, 0.6282], ["Er", 0.6687, 0.7643, 0.6835], ["O", 0.0101, 0.9341, 0.8734], ["O", 0.4012, 0.6679, 0.8823], ["O", 0.1611, 0.1784, 0.6846], ["O", 0.2664, 0.2844, 0.5976], ["Y", 0.9849, 0.7017, 0.7599], ["Y", 0.2248, 0.4903, 0.6023], ["O", 0.7299, 0.4065, 0.7128], ["O", 0.6532, 0.8478, 0.8869], ["O", 0.8779, 0.359, 0.9833], ["O", 0.4378, 0.8225, 0.5455], ["Y", 0.8714, 0.5113, 0.6781], ["Y", 0.9242, 0.3253, 0.5777], ["Y", 0.6154, 0.2476, 0.7002], ["Er", 0.8085, 0.5379, 0.8674], ["Er", 0.3494, 0.7852, 0.6031], ["Er", 0.6459, 0.0464, 0.9046], ["Y", 0.4037, 0.3726, 0.7884], ["O", 0.9346, 0.51, 0.479], ["O", 0.7548, 0.9505, 0.9548], ["O", 0.2637, 0.92, 0.6435], ["Er", 0.6472, 0.1631, 0.5298], ["O", 0.1185, 0.6209, 0.4534], ["O", 0.5233, 0.378, 0.6526], ["O", 0.6297, 0.1156, 0.451], ["O", 0.8133, 0.6666, 0.7222], ["Er", 0.1151, 0.9264, 0.8152], ["O", 0.0366, 0.0188, 0.4771], ["O", 0.4762, 0.2969, 0.9447], ["O", 0.3395, 0.3961, 0.8719], ["O", 0.8697, 0.8857, 0.4453], ["O", 0.4591, 0.1246, 0.5352], ["Er", 0.9913, 0.9593, 0.5382], ["Y", 0.8285, 0.8867, 0.8459], ["Y", 0.4515, 0.5888, 0.5347], ["O", 0.2872, 0.4785, 0.6724], ["O", 0.7976, 0.1182, 0.6826], ["Y", 0.9946, 0.1138, 0.9003], ["O", 0.8545, 0.3776, 0.8331], ["Y", 0.7451, 0.7502, 0.9405], ["O", 0.8195, 0.0834, 0.8766], ["O", 0.9405, 0.787, 0.9677], ["O", 0.3588, 0.9672, 0.7415], ["O", 0.1793, 0.6903, 0.5942], ["Y", 0.7849, 0.0238, 0.7481], ["O", 0.7278, 0.2322, 0.5859], ["O", 0.7378, 0.3046, 0.4849], ["O", 0.4585, 0.8212, 0.8053], ["O", 0.4154, 0.2828, 0.7283], ["O", 0.6355, 0.1535, 0.7597], ["O", 0.9148, 0.3406, 0.6431], ["Y", 0.3529, 0.8555, 0.9059], ["O", 0.1956, 0.9423, 0.9442], ["Y", 0.0543, 0.7571, 0.9097], ["O", 0.0831, 0.2576, 0.8678], ["Y", 0.0702, 0.7705, 0.6457], ["O", 0.9396, 0.881, 0.787], ["Er", 0.3699, 0.753, 0.7543], ["O", 0.3828, 0.8492, 0.9796], ["O", 0.6129, 0.923, 0.72], ["Y", 0.7357, 0.5231, 0.5003], ["Y", 0.624, 0.8439, 0.5182], ["O", 0.9473, 0.7656, 0.5483], ["O", 0.4448, 0.0224, 0.8965], ["O", 0.553, 0.6886, 0.9637], ["O", 0.873, 0.721, 0.8875], ["Er", 0.9611, 0.2374, 0.6982], ["Er", 0.4164, 0.2024, 0.8745], ["O", 0.5434, 0.5351, 0.4722], ["Y", 0.2567, 0.1497, 0.751], ["O", 0.745, 0.6514, 0.8157], ["Er", 0.7959, 0.6875, 0.5916], ["O", 0.2595, 0.1846, 0.4837], ["O", 0.4828, 0.1346, 0.6614], ["Y", 0.3521, 0.2954, 0.5344], ["O", 0.2048, 0.3357, 0.7718], ["O", 0.382, 0.3724, 0.4522], ["O", 0.1878, 0.7739, 0.782], ["O", 0.7379, 0.9919, 0.5432], ["O", 0.9925, 0.9518, 0.6361], ["O", 0.3946, 0.1642, 0.8089], ["Er", 0.1726, 0.4965, 0.7322], ["O", 0.0698, 0.5554, 0.7925], ["Y", 0.0818, 0.6247, 0.531], ["Y", 0.3258, 0.9766, 0.5122], ["Y", 0.6829, 0.5429, 0.7589], ["O", 0.2849, 0.4812, 0.954]]}, "definitions": "The barrier for holes is the channel's valence edge less the insulator's, and that for electrons is the insulator's conduction edge less the channel's. By our own rule, the glass's valence edge passes over one filled level for every 20 anions, which in oxides usually puts it 0.2 to 0.7 eV under the highest, and with nitrogen can put it further. Its conduction edge passes over up to as many empty levels that are spread over fewer than ten atoms.", "run_times": ["r²SCAN and HSE06 on the channel's crystal in our DFT code (8 atoms): 40 s on 16 vCPUs (AMD EPYC).", "melt, quench and vibrations of the glass with PET-MAD, 6 runs (100 atoms): 2,174 to 2,250 s each on 4 vCPUs (AMD EPYC).", "r²SCAN relaxation of the glass in our DFT code, 6 runs (100 atoms): 109 to 441 s each on 16 vCPUs (AMD EPYC, Intel Xeon).", "levels of the glass in our DFT code, once with HSE06 and twice with dielectric-dependent PBE0, 6 runs (100 atoms): 219 to 550 s each on 16 vCPUs (AMD EPYC, Intel Xeon).", "melt and quench of the insulator on the channel with PET-MAD, 10 runs (219 atoms): 588 to 1,283 s each on 16 vCPUs (AMD EPYC, Intel Xeon).", "r²SCAN relaxation of the stack in our DFT code, 10 runs (219 atoms): 233 to 487 s each on 16 vCPUs (AMD EPYC, Intel Xeon)."]}